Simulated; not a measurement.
{"formula": "Dy2Ru3Ge5", "space_group": "Ibam", "property": "optical response and colour of a metal", "method": {"name": "r²SCAN", "program": "our DFT code", "known_error": "In our tests on 21 metals, its reflectance near 633 nm missed the measured one by 4 percentage points in the median, but by 19 to 28 in copper, TiN and AuAl₂, and in an earlier test by 38 in VN."}, "notes": ["The spectrum is that of independent particles, without local fields or spin–orbit coupling. The free electrons' damping isn't calculated, but taken as 0.1 eV. The transitions between bands are smeared by 0.1 eV, and their lifetimes, which would smooth peaks and dips, are left out.", "A reflectance is a flat surface's at normal incidence, and the colour is that of its mirror reflection in daylight. They and ε are means over polarisations. The film is free-standing and has that mean ε, and the sunlight is AM1.5G. The sphere is far smaller than the wavelength, and a value for a range is a mean over photon energy.", "The 4f electrons of Dy are held in the core, so every transition from or to them is missing.", "The lowest plasmon is taken as the first energy at which ε₁ rises through zero with an ε₂ under 2, or under 5 if that zero is sharp. The strongest peak of energy loss can lie far higher. Over 8 eV ε₁ often grazes zero, so the plasmon can be many eV wide, and another zero could have counted. Its energy hasn't been tested against measurement.", "The remaining notes are on the crystal's structure and ground state.", "Dy is calculated as trivalent, with its 4f electrons held in the core, so their moment and levels are left out. Its PAW file is pslibrary's, regenerated with an added f projector that was set by agreement with VASP."], "structure": {"cell": {"a": 9.8, "b": 12.408, "c": 5.739}, "sites": [["Dy", "8j", 0.2311, 0.3609, 0], ["Ru", "4a", 0, 0, 0.25], ["Ru", "8j", 0.092, 0.6473, 0], ["Ge", "4b", 0.5, 0, 0.25], ["Ge", "8g", 0, 0.2076, 0.25], ["Ge", "8j", 0.1746, 0.0886, 0]], "relaxed_in": "r²SCAN", "starting_structure": "a calculated one from the Materials Project"}, "values": {"unscreened_plasma_energy_of_free_electrons_eV": 1.56, "least_unscreened_plasma_energy_over_polarisations_eV": 0.86, "polarisation_of_plasmon_and_onset": "along c", "lowest_plasmon_eV": 18.51, "interband_onset_eV": null, "reflectance_percent": {"450 nm": 44, "550 nm": 45, "633 nm": 43, "650 nm": 44}, "permittivity_at_633_nm": {"ε1": 10, "ε2": 16}, "interband_ε2": {"0.5 eV": 27, "0.75 eV": 33, "1 eV": 26, "1.25 eV": 19, "1.5 eV": 19, "2 eV": 15, "3 eV": 15, "5 eV": 12}, "colour_CIELAB": {"L*": 73, "a*": -2, "b*": 0, "C*": 2}, "sunlight_absorbed_by_an_opaque_piece_percent": 52, "daylight_through_a_10_nm_film_percent": 26, "width_of_hyperbolic_range_eV": 0.0, "absorption_of_a_small_sphere_in_water_um2_per_um3": {"400 to 700 nm": 10, "700 to 1350 nm": 5.0}, "mean_interband_ε2_from_800_to_2500_nm": 25}, "ground_state": {"method": "r²SCAN", "program": "our DFT code", "energy_above_hull_meV_per_atom": 0, "magnetic_order_without_4f_moments": "none"}, "notes_on_the_results": {"notes": ["The free electrons' plasma energy is 1.56 eV (1.6 along a, 0.9 along b and 2.0 along c). The plasmon is given for light polarised along c, where the crystal conducts best. That polarisation's ε₁ first rises through zero at 0.41 eV, but with an ε₂ of 39 that is too damped to count as a plasmon. The lowest zero that is sharp, or has little loss, is the plasmon at 18.51 eV.", "Up to 8 eV, the mean ε₂ of the transitions between bands has a local peak of 33 at 0.7 eV. For light polarised along c, the ε₂ of the transitions between bands is already over 1 at 0.3 eV, the lowest energy that is looked at, so no onset is given. A clear window, in which it stays under 1 just above the plasmon, is looked for only where the plasmon lies under 5 eV.", "At 633 nm, by axis, ε is 8.4 + 13i along a, 14 + 21i along b and 8.5 + 12i along c. Depending on the polarisation, it reflects 41% along a, 50% along b and 40% along c, a contrast of 10 points.", "The absorption of a small sphere of it in water has no strong, clear peak between 0.5 and 5 eV, but rises to 41 μm² per μm³ by 5 eV. The sphere's plasmon needs ε₁ near −3.5 and a small ε₂.", "From 4.64 eV to 5.94 eV, ε₁ is negative for one polarisation and positive for another, and that is the widest of several such stretches. But to count as hyperbolic it has to be larger in size than ε₂ in both, and no such range is 0.05 eV wide. Within that stretch it comes nearest at 5.09 eV, where ε is 1.3 + 11i along a, −1.4 + 11i along b and 0.13 + 12i along c."]}, "run_times": {"this_property": ["Our DFT code, r²SCAN single point with independent-particle optics (20 atoms, 192 k-points, 96-point k-mesh for the optics, 294 bands, k·p interpolation between the k-points): 95 s on 16 vCPUs (AMD EPYC)."]}}